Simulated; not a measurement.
{"formula": "Pd3Te2Se6", "space_group": "R-3", "property": "orbital make-up of the electronic states", "method": {"name": "r²SCAN, with Löwdin's projections of the states", "program": "our DFT code", "known_error": "In our tests on 61 crystals, our DFT code and VASP agreed within 0.05 eV on a centre and 1 point on a share nine times in ten, but another choice of orbitals often changes a share by 10 to 60% of itself, and typically moves a centre by 0.1 eV, or by 0.3 for an early metal's d and 0.7 for a metal's p."}, "notes": ["Our DFT code projects the states on free atoms' orbitals, made orthogonal by Löwdin's method, and our own script averages over energy, so counts and shares are approximate.", "A shell's centre is the mean energy of the middle 80% of its filled states, over all its element's atoms, and its marks are the means around their 10% and 90% points. Its count includes its share of the bonds, so a formally empty shell has one too.", "Energies are from the Fermi level, and states are counted down to −12 eV, or −17 for Te 5s, Te 5p and Se 4p. A shell may have gaps between its marks, so its centre is a mean and needn't be a level. Weight in a distant band can pull a mark far out, and the centre too.", "Densities of states are of both spins, and are converged to about 5%, except beside narrow peaks and in dips. Those at the Fermi level are averaged over about 0.1 eV, so beside a steep edge they take in its tail.", "The rest of the states lies in shells that aren't named, such as most elements' outer s, or in no orbital, as between the atoms. Most metals' empty p shells aren't projected on, so their neighbours' counts and shares take in part of that weight.", "These states are calculated without spin–orbit coupling, which would split Se 4p and Te 5p."], "values": {"filled_shells": {"Pd 4d": {"electrons_per_atom": 9.0, "centre_eV": -3.66, "lower_mark_eV": -5.4, "upper_mark_eV": -1.9}, "Te 5s": {"electrons_per_atom": 1.8, "centre_eV": -12.25, "lower_mark_eV": -13.6, "upper_mark_eV": -6.5}, "Te 5p": {"electrons_per_atom": 3.9, "centre_eV": -4.23, "lower_mark_eV": -6.6, "upper_mark_eV": -1.4}, "Se 4p": {"electrons_per_atom": 4.2, "centre_eV": -3.68, "lower_mark_eV": -6.6, "upper_mark_eV": -1.0}}, "states_at_the_fermi_level_per_eV_per_atom": 0.58, "mean_states_per_eV_per_atom_in_ranges_from_the_fermi_level": {"−1.5 to 0 eV": 0.44, "−0.3 to 0 eV": 0.5, "0 to 0.3 eV": 0.59, "0 to 1.5 eV": 0.48}, "shares_at_the_fermi_level_percent": {"Se 4p": 50, "Pd 4d": 29, "Te 5p": 14, "Te 5s": 1, "the rest": 5}, "states_at_the_fermi_level_per_eV_per_atom_of_its_element": {"Pd 4d": 0.61, "Te 5s": 0.043, "Te 5p": 0.45, "Se 4p": 0.53}}, "structure": {"cell": {"a": 9.139, "c": 10.695}, "sites": [["Pd", "9d", 0.5, 0, 0.5], ["Te", "6c", 0, 0, 0.1292], ["Se", "18f", 0.0257, 0.2712, 0.3685]], "relaxed_in": "r²SCAN", "starting_structure": "a calculated one, made by putting other elements into a structure from the Materials Project or the Crystallography Open Database and relaxing it with the learned potential PET-OMat"}, "ground_state": {"method": "r²SCAN", "program": "our DFT code", "energy_above_hull_meV_per_atom": 64, "magnetic_order": "none"}, "notes_on_the_results": {"notes": ["Within 1.5 eV of the Fermi level the density of states, per eV and atom and averaged over about 0.1 eV, is highest (0.79) at +0.45 eV. It stays above half of that from −0.58 to +0.93 eV. Within 1.5 eV of the Fermi level it is lowest (0.19) at −0.85 eV."]}, "run_times": {"this_property": ["Our DFT code, r²SCAN single point with density of states (11 atoms, 6×6×6 k-mesh, 11×11×11 k-mesh for the density of states): 29 s on 16 vCPUs (AMD EPYC)."]}}